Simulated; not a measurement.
{"formula": "Tb2MgGe2", "space_group": "P4/mbm", "property": "band gap", "method": {"name": "HSE06, without phonons or spin–orbit coupling", "program": "our DFT code", "known_error": "In our tests HSE06 closed several narrow gaps, of up to 0.3 eV, and an optical one of 0.75 eV. A zero can also be false where the real crystal has a lower symmetry."}, "notes": ["The remaining notes are on the crystal's structure and ground state.", "Tb is calculated as trivalent, with its 4f electrons held in the core, so their moment and levels are left out. Its PAW file is pslibrary's, regenerated with an added f projector that was set by agreement with VASP."], "structure": {"cell": {"a": 7.272, "c": 4.245}, "sites": [["Tb", "4g", 0.178, 0.678, 0], ["Mg", "2b", 0, 0, 0.5], ["Ge", "4h", 0.3778, 0.8778, 0.5]], "relaxed_in": "r²SCAN", "starting_structure": "a calculated one from the Materials Project"}, "values": {"band_gap_eV": 0.0}, "ground_state": {"method": "r²SCAN", "program": "our DFT code", "energy_above_hull_meV_per_atom": 0, "band_gap_eV": 0.0, "magnetic_order_without_4f_moments": "none"}, "run_times": {"this_property": ["Our DFT code, HSE06 single point with band energies (10 atoms, 64 k-points, bands at 3 k-points): 1.7 min on 16 vCPUs (AMD EPYC)."]}}